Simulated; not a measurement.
{"formula": "CaTiSiO5", "space_group": "C2/c", "property": "point defect", "of": {"defect": "Al on Si's site"}, "method": {"name": "r²SCAN supercell at one k-point, searched from several starting structures in PBEsol, relaxed in VASP, given its energies by single points in our DFT code, corrected for its size, and set against HSE06's band edges", "program": "VASP 6.6.1 for the supercells' structures, with our DFT code for their energies, our DFT code for the band edges and the permittivity, and pydefect 0.10.1 for the correction", "known_error": "Twenty-four acceptors' levels were 0.26 eV from measured ones on average, and mostly too deep, and localised holes were up to 0.8 eV too deep; formation energies were 0.5 eV off for Schottky and Frenkel pairs, nearly all in halides, and a like calculation of neutral oxygen vacancies was 0.8 eV off. All those tests but the oxygen vacancies' had VASP's energies for the supercells, and not our DFT code's. The cells weren't relaxed again in our DFT code, which would usually change the energies only slightly."}, "notes": ["Charges from +3 to −1 were calculated, in a supercell of 80 atoms whose images lie 9.9 Å apart. There, at one mean-value k-point, away from Γ, VASP relaxed 17 defect structures with PBEsol, and then, with r²SCAN, the best at each charge that the defect held. A relaxation stops, often at its first step in the second functional, once it is predicted to gain under 4 meV more in the first or 8 meV in the second, and that gain is counted. One that runs out of steps may have up to 50 meV left. The size correction (after Kumagai and Oba) uses a static permittivity of 13 to 191 by axis.", "Only the nearest neighbours are listed, so longer bonds may be left out. In such a compound of Ti, HSE06's gap may be too wide as well as too narrow, and the levels' depths err with it. The edges' error also passes into the formation energies of charged states, and of those with a shallow or localised carrier.", "The remaining notes are on the crystal's structure and ground state.", "A measured crystal that otherwise matches it is reported with a distortion to a lower symmetry, which the calculated one lacks.", "In a wide-gap oxide of Ti, V, Nb, Ta, Mo or W, the gap in r²SCAN is typically 0 to 15% below the measured edge of absorption, by our tests."], "caution": "Some of these results are doubtful; see the notes after them.", "values": {"host_band_gap_eV": 4.69, "stable_charges": null, "transition_levels": [{"charges": "+2/+1", "above_valence_band_eV": null, "below_conduction_band_eV": null}, {"charges": "+1/0", "above_valence_band_eV": null, "below_conduction_band_eV": null}, {"charges": "0/-1", "above_valence_band_eV": null, "below_conduction_band_eV": null}], "formation_energy_with_fermi_level_at_valence_band_top_eV": {"+2": null, "+1": null, "0": null, "-1": 2.96}, "formation_energy_with_fermi_level_in_mid_gap_eV": 0.61, "growth_for_these_energies": {"favours_the_defect": "most", "chemical_potentials_from_elements_at_0_K_eV": {"Al": -6.62, "Si": -7.13}, "in_equilibrium_with": ["O₂ gas at 1000 K and 1 bar", "solid Al₂O₃ from the Materials Project", "solid CaTi₂O₅ (structure by analogy)", "solid Ca₃Al₂Si₃O₁₂ from the Materials Project"]}, "unpaired_electrons": {"+2": null, "+1": 0, "0": 1, "-1": 0}}, "structure": {"cell": {"a": 6.574, "b": 8.697, "c": 7.038, "beta": 113.81}, "sites": [["Ca", "4e", 0, 0.3296, 0.25], ["Ti", "4a", 0, 0, 0], ["Si", "4e", 0, 0.681, 0.25], ["O", "4e", 0, 0.0702, 0.25], ["O", "8f", 0.1013, 0.2125, 0.6169], ["O", "8f", 0.1853, 0.4352, 0.9102]], "relaxed_in": "r²SCAN", "starting_structure": "a calculated one from the Materials Project"}, "ground_state": {"method": "r²SCAN", "program": "our DFT code", "energy_above_hull_meV_per_atom": 0, "magnetic_order": "none"}, "notes_on_the_results": {"notes": ["Aligned by the mean electrostatic potential, HSE06's valence-band top lies 0.75 eV below r²SCAN's, and its conduction-band bottom 0.48 eV above r²SCAN's, whose gap is 3.46 eV with the supercell's settings. Unless it is said below, a deep level stays put while those edges move, so its depth changes by that edge's shift.", "The formation energies and levels are from single points in our DFT code with r²SCAN, at the same k-point, on the structures that VASP relaxed: the perfect cell's and the defect's at charges of +3, +2, +1 and −1, and also as the trapped hole distorts it. The elements' energies are our DFT code's too, as the chemical potentials are. The structures, the spins, the orbitals that decide which states count and the relaxation that follows a capture are VASP's. So are r²SCAN's own gap and band edges above, and the energy by which the perfect crystal traps a carrier, which therefore compares only roughly with the energies here.", "At a charge of −1, it has 4 O at 1.75 Å, where Si had 4 O at 1.64 Å. At a charge of +2, with one unpaired electron and 88% of the atoms' spin on two O, it has 4 O at 1.71 to 1.82 Å, where Si had 4 O at 1.64 Å (of which 1 O is now 2.39 Å away), and lies 1.1 Å off the site, and one O atom has moved 1.5 Å off its site, and two O have formed a bond of 1.37 Å. At a charge of 0 the defect has the localised hole. It is shared by two O, which close from 2.75 to 2.35 Å and hold 45% and 38% of its orbital.", "At a charge of +1 it or the atoms near it can rearrange, but the best such structure that was found misses being stable by 0.72 eV where it comes nearest: it has 4 O at 1.69 to 1.79 Å, where Si had 4 O at 1.64 Å, and lies 0.4 Å off the site, and one O atom has moved 1.4 Å off its site, and two O have formed a bond of 1.54 Å.", "The following capture's numbers are only for information, and aren't settled, since the energy of one of its two charges isn't. At a charge of 0 the defect can capture an electron from the conduction-band bottom, which frees 3.55 eV. The atoms then move, by 2.7 amu^½ Å in mass-weighted distance, and give 1.46 eV to phonons, so the emission peaks at 2.09 eV. Of that relaxation, 0.39 eV is the correction for the cell's size, mostly for the ions' polarisation beyond it. The motion and its forces are only those within the cell. By the forces that set off that motion, the phonons' mean energy is 65 meV, and so the Huang–Rhys factor is 22. That makes the band 0.73 eV wide at half its height in the cold, and 0.79 eV at 300 K. The two states' parabolas cross 0.75 eV up, which is the classical barrier to capture without light. Any error in HSE06's gap passes into these energies.", "A state at a charge of +3 isn't counted, since this method can't put a further, loosely held hole on the same footing as the trapped first one.", "The closed shell at a charge of +1 came out unstable beside a stable open one, from whose structure it wasn't started. So a lower form or spin of it may have been missed, and its energy and levels aren't settled. A hole traps itself beside it by 1.11 eV, and in the perfect crystal by 0.99 eV, both by VASP, so the defect hardly binds it, and the energy and levels at a charge of 0 aren't counted.", "These numbers aren't settled, and are only for information. With the Fermi level at the valence-band top, the formation energy came out at 1.74 eV at a charge of +1 and 1.82 eV at 0. A localised carrier's energy is from an orbital of the distorted cell without it, and moves with its band edge from r²SCAN to HSE06.", "O₂ is taken as no richer than at 1000 K and 1 bar, and all else is at 0 K. With the Fermi level less than 1.73 eV below the conduction-band bottom its energy is below zero, so it would form until it had pushed the Fermi level back.", "With two or more holes, this defect may have a lower structure than the search found, since two O atoms can then bond, and not every pair was tried. So the values that this is likeliest to change aren't given, and the others are for the structures that were found."]}, "run_times": {"this_property": ["Our DFT code, r²SCAN single point (16 atoms, 48 k-points): 8 s on 4 vCPUs (AMD EPYC).", "Our DFT code, HSE06 single point with band energies (16 atoms, 30 k-points, bands at 5 k-points): 61 s on 16 vCPUs (AMD EPYC).", "Our DFT code, r²SCAN single point with band energies (16 atoms, 120 k-points, bands at 4 k-points): 12 s on 4 vCPUs (AMD EPYC).", "Our DFT code, r²SCAN DFPT Γ-point phonons, permittivity and Born charges with their ground state (16 atoms, 48 k-points, further k-points of its own for the field's response): 27 s on 16 vCPUs (AMD EPYC).", "Our DFT code, r²SCAN DFPT Γ-point phonons with their ground state (16 atoms, 245 k-points): 56 s on 16 vCPUs (AMD EPYC).", "pydefect, finite-size charge corrections, 23 runs: 2 to 5 s each on 4 vCPUs (AMD EPYC), summing to 89 s.", "Our DFT code, r²SCAN single point, 6 runs (80 atoms, 1 k-point): from 16 s (charged cell) to 3.6 min (spin-polarised, charged cell) on 4 vCPUs (Intel Xeon), summing to 9.7 min.", "Our DFT code, r²SCAN single point with band energies (16 atoms, 120 k-points, bands at 15 k-points): 14 s on 4 vCPUs (Intel Xeon).", "Its runs, timed or not, include those on the perfect crystal, and any on an element, but not those behind its hull of competing phases."]}}